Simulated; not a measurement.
{"material": "amorphous Si₈₅Ca₁₅ oxide", "family": "silicate glasses and oxynitrides", "design": {"base": "Si", "second": "Ca", "second_percent": 15, "third": null, "third_percent": 0, "fourth": null, "fourth_percent": 0, "nitrogen": 0}, "nominal_atomic_percent": {"Ca": 5.26, "O": 64.91, "Si": 29.82}, "method": "One cell of this glass, which learned potentials quenched from the melt and DFT then relaxed. One cell's values scatter about the glass's. Springs kept the hot anions from pairing. So fast a quench leaves more disorder than a real glass has, and the composition may really crystallise or unmix. VASP then calculated the cells in r²SCAN+rVV10 at one k-point, without spin. A cell counts as relaxed if no force is over 0.15 eV/Å. A learned potential proposes how the ions follow a strain or a field, and directions in which it slides are pinned. That can leave one cell's modulus a fifth too high. The moduli are Voigt's averages, an upper bound. Neighbours are counted within 1.32 times the cation's usual distance to its three nearest anions, and their means are over the cations. The mean bond length averages each kind of bond's median. The formation energy is from the elements' crystals and molecules, whose runs had their own cutoff and k-meshes, with no correction. The electrons' responses are plain r²SCAN's. The spectrum is of independent electrons on a finer mesh, with the empty bands raised by HSE06's shift. Tauc's line is fitted where α is 30,000 to 200,000 per cm, and no gap is given where it ends well below the cells' lowest transitions. The index is at 633 nm, from ε∞ in a finite field, with that spectrum's dispersion.", "check_against_measurements": {"summary": "Against measurements on dense films and bulk glasses of oxides and oxynitrides, this method's mean error, and its root-mean-square error in a change, were: density 1% low and 5% (45 cases); Young's modulus 18% low and 21% (29 cases); index 1% high and 3% (34 cases); dielectric constant κ 3% low and 37% (76 cases); Tauc gap 13% low and 23% (31 cases, and 1 with no value). Over amorphous materials of all sorts, they were 1% high and 2% for 50 bond lengths, and 1% high and 13% for 53 coordination numbers. No formation energy or thermal conductivity was compared.", "properties": {"density": {"bar": "met", "least_change_taken_as_resolved": "12%"}, "Young's modulus": {"bar": "missed, with an error in a change of 21% (23% among films), against a bar of 11% and 64% for predicting no change", "least_change_taken_as_resolved": "26%"}, "refractive index": {"bar": "missed, with an error in a change of 4.1% among films, against a bar of 3.5% and 19% for predicting no change", "least_change_taken_as_resolved": "7%"}, "dielectric constant κ": {"bar": "missed, with an error in a change of 37% (45% among films), against a bar of 15% and 90% for predicting no change", "least_change_taken_as_resolved": "57%"}, "Tauc gap": {"bar": "missed, with an error in a change of 23%, against a bar of 9% and 39% for predicting no change", "least_change_taken_as_resolved": "26%"}, "mean bond length": {"bar": "missed, with an error in a change of 2.7% among films, against a bar of 2% and 22% for predicting no change", "least_change_taken_as_resolved": "4%"}, "mean coordination number": {"bar": "missed, with an error in a change of 13% (15% among films), against a bar of 10% and 69% for predicting no change", "least_change_taken_as_resolved": "17%"}}}, "atoms_in_the_cell": {"Ca": 6, "O": 66, "Si": 30}, "density_g_per_cm3": 2.43, "youngs_modulus_gpa": 70.908, "mean_coordination": 4.361, "mean_bond_length_angstrom": 1.814, "formation_energy_ev_per_atom": -3.041, "static_dielectric_constant": 5.37, "refractive_index": 1.522, "tauc_gap_ev": 6.742, "bulk_modulus_gpa": 46.118, "shear_modulus_gpa": 28.506, "electronic_dielectric_constant": 2.288, "hse06_gap_between_levels_at_gamma_ev": 5.767, "failures": [], "structure_from_the_learned_potential": {"cubic_cell_side_angstrom": 11.367, "positions_angstrom": {"Ca": [[4.519, 8.265, 5.951], [1.745, 8.181, 2.984], [8.884, 2.407, 3.344], [6.666, 11.006, 3.396], [8.48, 6.104, 9.466], [6.464, 2.89, 9.474]], "O": [[5.319, 3.422, 2.649], [9.965, 4.846, 3.352], [8.772, 0.409, 2.379], [3.141, 1.03, 5.996], [8.332, 3.988, 10.36], [11.224, 1.163, 2.629], [4.662, 2.994, 5.085], [4.125, 7.761, 10.481], [10.086, 3.286, 0.941], [1.658, 3.669, 8.354], [0.785, 3.321, 3.701], [2.062, 10.557, 4.525], [8.904, 5.57, 1.056], [8.717, 8.553, 0.79], [6.268, 0.6, 10.305], [10.447, 6.808, 8.95], [0.05, 1.904, 9.575], [2.571, 4.652, 6.088], [0.184, 5.393, 1.374], [5.88, 5.916, 6.329], [10.243, 3.449, 5.416], [7.529, 0.815, 8.371], [8.209, 2.564, 6.725], [7.39, 9.785, 7.849], [0.221, 4.319, 10.379], [0.604, 8.736, 7.877], [7.749, 6.71, 4.611], [7.613, 3.246, 1.513], [4.029, 2.904, 7.594], [3.422, 9.859, 6.765], [10.357, 7.387, 2.495], [1.268, 2.966, 1.182], [5.422, 3.274, 11.305], [5.787, 1.251, 6.629], [8.069, 11.357, 5.884], [6.429, 10.041, 0.855], [3.903, 5.372, 8.179], [5.526, 9.865, 9.415], [1.062, 11.152, 6.94], [10.338, 3.746, 8.027], [0.465, 5.673, 4.936], [6.291, 8.978, 4.77], [4.485, 11.018, 3.484], [2.479, 1.396, 2.976], [2.328, 10.345, 1.998], [2.346, 7.408, 1.096], [8.092, 10.197, 10.219], [6.015, 1.164, 1.478], [1.603, 7.174, 9.826], [1.603, 0.553, 11.292], [1.227, 6.38, 7.35], [6.784, 7.904, 10.528], [2.234, 9.47, 10.854], [8.75, 8.747, 5.855], [8.383, 8.961, 3.304], [0.127, 10.72, 9.445], [6.96, 4.279, 4.553], [5.42, 7.483, 8.229], [9.982, 10.447, 7.395], [4.086, 11.227, 0.279], [2.58, 7.198, 5.054], [6.9, 1.807, 4.124], [10.621, 9.924, 2.121], [6.531, 5.075, 8.733], [10.407, 0.421, 0.219], [8.491, 5.106, 6.586]], "Si": [[7.392, 1.161, 6.79], [0.205, 0.563, 10.468], [7.722, 8.328, 4.668], [0.174, 3.977, 0.576], [0.13, 10.251, 7.906], [4.379, 1.975, 6.298], [10.221, 0.143, 1.803], [9.508, 8.748, 2.178], [1.144, 2.174, 2.605], [5.927, 3.075, 4.105], [0.549, 7.26, 8.57], [7.258, 5.497, 5.549], [8.568, 10.041, 6.795], [1.776, 6.08, 5.863], [2.578, 10.718, 0.405], [2.543, 7.862, 10.959], [2.952, 11.219, 3.294], [5.433, 5.862, 7.94], [5.985, 2.81, 1.308], [11.143, 4.353, 4.391], [0.226, 3.409, 9.036], [9.341, 3.717, 6.758], [2.457, 10.905, 6.123], [5.663, 0.068, 0.332], [2.986, 4.167, 7.579], [10.158, 5.84, 2.059], [5.386, 8.282, 9.661], [7.506, 9.183, 11.307], [6.947, 10.796, 9.17], [8.659, 3.997, 0.521]]}}, "structure_relaxed_by_dft": {"cubic_cell_side_angstrom": 11.348, "positions_angstrom": {"Ca": [[4.524, 8.246, 5.954], [1.751, 8.168, 3.01], [8.871, 2.403, 3.377], [6.665, 10.989, 3.39], [8.455, 6.09, 9.568], [6.472, 2.876, 9.442]], "O": [[5.309, 3.424, 2.638], [9.931, 4.837, 3.336], [8.759, 0.421, 2.393], [3.127, 1.014, 5.981], [8.342, 3.923, 10.336], [11.222, 1.167, 2.626], [4.647, 2.99, 5.079], [4.111, 7.74, 10.478], [10.1, 3.27, 0.951], [1.647, 3.657, 8.327], [0.783, 3.328, 3.708], [2.077, 10.507, 4.516], [8.9, 5.551, 1.013], [8.728, 8.542, 0.764], [6.264, 0.595, 10.275], [10.408, 6.758, 8.97], [0.037, 1.899, 9.556], [2.559, 4.649, 6.063], [0.194, 5.394, 1.377], [5.869, 5.908, 6.319], [10.22, 3.46, 5.413], [7.526, 0.811, 8.338], [8.175, 2.582, 6.712], [7.361, 9.767, 7.803], [0.237, 4.315, 10.364], [0.55, 8.693, 7.864], [7.733, 6.707, 4.582], [7.616, 3.234, 1.529], [4.013, 2.897, 7.578], [3.431, 9.834, 6.774], [10.328, 7.375, 2.494], [1.305, 2.974, 1.193], [5.444, 3.289, 11.268], [5.765, 1.237, 6.623], [8.058, 0.003, 5.848], [6.436, 10.03, 0.846], [3.896, 5.365, 8.16], [5.517, 9.844, 9.395], [1.058, 11.098, 6.921], [10.306, 3.745, 8.022], [0.448, 5.694, 4.918], [6.282, 8.978, 4.778], [4.49, 11.003, 3.465], [2.487, 1.396, 3.0], [2.322, 10.332, 1.991], [2.318, 7.403, 1.109], [8.09, 10.169, 10.171], [6.01, 1.172, 1.472], [1.591, 7.156, 9.812], [1.592, 0.553, 11.272], [1.201, 6.343, 7.351], [6.769, 7.885, 10.518], [2.234, 9.453, 10.825], [8.76, 8.75, 5.81], [8.352, 8.957, 3.271], [0.126, 10.691, 9.433], [6.951, 4.271, 4.541], [5.41, 7.468, 8.223], [9.951, 10.453, 7.386], [4.083, 11.204, 0.274], [2.571, 7.21, 5.069], [6.88, 1.8, 4.13], [10.61, 9.916, 2.125], [6.532, 5.066, 8.733], [10.374, 0.426, 0.22], [8.476, 5.12, 6.565]], "Si": [[7.372, 1.168, 6.758], [0.19, 0.56, 10.449], [7.71, 8.324, 4.644], [0.207, 3.976, 0.58], [0.113, 10.219, 7.898], [4.36, 1.966, 6.286], [10.209, 0.156, 1.808], [9.496, 8.742, 2.165], [1.157, 2.183, 2.614], [5.911, 3.074, 4.095], [0.523, 7.224, 8.571], [7.246, 5.498, 5.526], [8.553, 10.034, 6.761], [1.759, 6.08, 5.859], [2.571, 10.702, 0.396], [2.526, 7.842, 10.949], [2.954, 11.195, 3.286], [5.431, 5.848, 7.932], [5.986, 2.819, 1.299], [11.115, 4.363, 4.382], [0.219, 3.404, 9.021], [9.316, 3.729, 6.752], [2.458, 10.866, 6.117], [5.659, 0.074, 0.33], [2.972, 4.164, 7.558], [10.138, 5.831, 2.043], [5.368, 8.264, 9.655], [7.506, 9.168, 11.274], [6.938, 10.776, 9.133], [8.666, 3.954, 0.52]]}}, "run_times": ["melt and quench on the learned potential PET-MAD-S 1.6 (with VASP's single points, to correct its pressure), 6 runs (100 to 102 atoms): 6,552 to 7,205 s each on 4 vCPUs (AMD EPYC).", "r²SCAN+rVV10 relaxation in VASP, 6 runs (100 to 102 atoms): 308 to 708 s each on 16 vCPUs (AMD EPYC, Intel Xeon).", "r²SCAN response to a field in VASP, 4 runs (100 to 102 atoms): 1,698 to 2,013 s each on 16 vCPUs (AMD EPYC).", "r²SCAN response to a field in VASP (again, by damped steps, as the Born charges had missed their sum rule), 2 runs (100 atoms): 1,544 to 1,910 s each on 16 vCPUs (AMD EPYC).", "r²SCAN+rVV10 force constants in VASP, 4 runs (100 to 102 atoms): 508 to 646 s each on 16 vCPUs (AMD EPYC).", "r²SCAN+rVV10 elastic constants in VASP, with no result: 2,038 s on 16 vCPUs (AMD EPYC).", "HSE06 levels in VASP, 4 runs (100 to 102 atoms): 149 to 241 s each on 16 vCPUs (AMD EPYC).", "r²SCAN optical spectrum in VASP, 4 runs (100 to 102 atoms): 466 to 881 s each on 16 vCPUs (AMD EPYC).", "r²SCAN+rVV10 elastic constants in VASP, 5 runs (100 to 102 atoms): 724 to 1,412 s each on 16 vCPUs (AMD EPYC, Intel Xeon)."]}